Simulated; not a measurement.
{"formula": "URu2Rh", "space_group": "P4/mmm", "property": "optical response and colour of a metal", "method": {"name": "r²SCAN", "program": "dft", "known_error": "In our tests on 21 metals, its reflectance near 633 nm missed the measured one by 4 percentage points in the median, but by 19 to 28 in copper, TiN and AuAl₂, and in an earlier test by 38 in VN."}, "notes": ["The spectrum is that of independent particles, without local fields or spin–orbit coupling. The free electrons' damping isn't calculated, but taken as 0.1 eV. The transitions between bands are smeared by 0.1 eV, and their lifetimes, which would smooth peaks and dips, are left out.", "A reflectance is a flat surface's at normal incidence, and the colour is that of its mirror reflection in daylight. They and ε are means over polarisations. The film is free-standing and has that mean ε, and the sunlight is AM1.5G. The sphere is far smaller than the wavelength, and a value for a range is a mean over photon energy. The dip is the lowest clear local minimum from 390 to 750 nm, and its place is only rough.", "The lowest plasmon is taken as the first energy at which ε₁ rises through zero with an ε₂ under 2, or under 5 if that zero is sharp. The strongest peak of energy loss can lie far higher. Over 8 eV ε₁ often grazes zero, so the plasmon can be many eV wide, and another zero could have counted. Its energy hasn't been tested against measurement.", "The remaining notes are on the crystal's structure and ground state.", "DFT can miss strong correlation in the 5f bands of uranium, so the real states at the Fermi level may be quite different."], "values": {"unscreened_plasma_energy_of_free_electrons_eV": 5.63, "least_unscreened_plasma_energy_over_polarisations_eV": 5.25, "polarisation_of_plasmon_and_onset": "none, as they are those of the mean ε", "lowest_plasmon_eV": 11.75, "interband_onset_eV": null, "reflectance_percent": {"450 nm": 63, "550 nm": 61, "633 nm": 65, "650 nm": 65}, "permittivity_at_633_nm": {"ε1": -0.4, "ε2": 42}, "dip_in_reflectance": {"wavelength_nm": 520, "reflectance_percent": 59}, "interband_ε2": {"0.5 eV": 44, "0.75 eV": 54, "1 eV": 53, "1.25 eV": 54, "1.5 eV": 44, "2 eV": 40, "3 eV": 33, "5 eV": 14}, "plasmonic_quality_−ε1/ε2_at_633_nm": 0.01, "colour_CIELAB": {"L*": 83, "a*": 4, "b*": -1, "C*": 4}, "sunlight_absorbed_by_an_opaque_piece_percent": 35, "daylight_through_a_10_nm_film_percent": 12, "width_of_hyperbolic_range_eV": 0.0, "absorption_of_a_small_sphere_in_water_um2_per_um3": {"400 to 700 nm": 7.4, "700 to 1350 nm": 2.9}, "mean_interband_ε2_from_800_to_2500_nm": 51}, "structure": {"cell": {"a": 4.008, "c": 3.898}, "sites": [["U", "1a", 0, 0, 0], ["Ru", "2e", 0, 0.5, 0.5], ["Rh", "1c", 0.5, 0.5, 0]], "relaxed_in": "r²SCAN", "starting_structure": "a calculated one from the Materials Project"}, "ground_state": {"method": "r²SCAN", "program": "dft", "energy_above_hull_meV_per_atom": 0, "magnetic_order": "none"}, "notes_on_the_results": {"notes": ["The free electrons' plasma energy is 5.63 eV (5.8 across c and 5.2 along c). The mean ε₁ first rises through zero at 0.79 eV, but with an ε₂ of 60 that is too damped to count as a plasmon. The lowest zero that is sharp, or has little loss, is the plasmon at 11.75 eV.", "Up to 8 eV, the mean ε₂ of the transitions between bands has local peaks of 54 at 0.8 eV and 18 at 4.6 eV. It is already over 1 at 0.3 eV, the lowest energy that is looked at, so no onset is given. A clear window, in which it stays under 1 just above the plasmon, is looked for only where the plasmon lies under 5 eV.", "Between 0.5 and 5 eV, a small sphere of it in water absorbs with its most prominent peak at 4.24 eV, where its cross-section for each volume is 35 μm² per μm³ and ε is −2.9 + 13i for the polarisation that absorbs most. The sphere's plasmon needs ε₁ near −3.5 and a small ε₂.", "From 0.62 eV to 1.21 eV, ε₁ is negative for one polarisation and positive for another, and that is the widest of several such stretches. But to count as hyperbolic it has to be larger in size than ε₂ in both, and no such range is 0.05 eV wide. Within that stretch it comes nearest at 0.68 eV, where ε is −20 + 75i across c and 12 + 42i along c.", "Correlation, which makes the electrons of a narrow f band heavier, is left out, so the real plasma energies are probably lower. r²SCAN misplaces the f levels of uranium, so the transitions from or to them are unreliable."]}, "run_times": {"this_property": ["r²SCAN single point with independent-particle optics (4 atoms, 896 k-points, 448-point k-mesh for the optics, 80 bands, k·p interpolation between the k-points): 34 s on 4 vCPUs (AMD EPYC)."]}}